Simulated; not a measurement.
{"formula": "CaIrPtGe2", "space_group": "P4/nmm", "property": "Mössbauer parameters", "of": {"nucleus": "193Ir"}, "method": {"name": "r²SCAN", "program": "dft", "known_error": "These runs use's own PAW data, which differ from the ground state's."}, "notes": ["Spin–orbit coupling is left out, which can move the gradients at and beside Ir and Pt. In our tests it moved some heavy elements' by next to nothing, and Bi's in Bi₂Se₃ by over half."], "structure": {"origin_choice": 2, "cell": {"a": 4.203, "c": 10.346}, "sites": [["Ca", "2c", 0.25, 0.25, 0.2473], ["Ir", "2a", 0.75, 0.25, 0], ["Pt", "2c", 0.25, 0.25, 0.6327], ["Ge", "2b", 0.75, 0.25, 0.5], ["Ge", "2c", 0.25, 0.25, 0.8739]], "relaxed_in": "r²SCAN", "starting_structure": "a guess, made by putting other elements into another crystal's structure, and relaxing or resizing it with learned potentials"}, "values": {"sites": {"Ir": {"isomer_shift_mm_per_s": -0.54, "quadrupole_splitting_mm_per_s": 1.86, "Vzz_1e21_V_per_m2": 12.1, "asymmetry": 0, "Vzz_axis": "along c"}}}, "ground_state": {"method": "r²SCAN", "program": "dft", "energy_above_hull_meV_per_atom": 0, "magnetic_order": "none"}, "notes_on_the_results": {"notes": ["The parameters are for atoms at rest. Velocities are for the γ ray of 73 keV. The splitting has the sign of eQVzz, for the ground level's tabulated quadrupole moment Q of +751 mb (Stone, IAEA, INDC(NDS)-0833, 2021).", "By Löwdin's projections in the DFT code, Ir's d orbitals hold 8.12 electrons, and dxy + dx²−y² − (dxz + dyz)/2 − dz² is −0.23, with z along the axis of Vzz. These counts move charge from anions to cations, so they compare only between sites with like neighbours, and to about 0.03 electron. A positive imbalance makes Vzz more positive, but uneven p orbitals, which aren't counted, often outweigh it.", "The isomer shift is against Ir metal, from the density at the nucleus by a straight line that is fitted to the measured shifts of 7 sites. So few sites make the known error itself unsure, and five of them are complex ions, which we calculated in salts of our own choice."]}, "run_times": {"this_property": ["r²SCAN single point with electric field gradients (10 atoms, 2,250 k-points): 86 s on 4 vCPUs (Intel Xeon).", "r²SCAN single point with electric field gradients on a coarser k-mesh as a check (10 atoms, 968 k-points): 62 s on 4 vCPUs (Intel Xeon).", "r²SCAN single point (10 atoms, 486 k-points): 27 s on 4 vCPUs (AMD EPYC).", "Together these used 12 vCPU-minutes."]}}